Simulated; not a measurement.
{"formula": "Ti2Pd2InBi", "space_group": "I-42d", "property": "surface energy and band edges", "of": {"face": "(1 0 1)", "terminations": ["Pd, with TiBi at 0.72 Å, Pd at 1.42 Å and TiIn at 2.11 Å beneath it as cut", "TiBi, with Pd at 0.71 Å and TiIn at 1.40 Å beneath it as cut"]}, "method": {"name": "r²SCAN on a slab, with HSE06 for the band edges that are marked so", "program": "dft", "known_error": "In our tests on ten faces, ionisation energies were on average 0.4 eV off in HSE06 and 0.8 in r²SCAN, and up to 1.1 and 1.7 too low (MgO), and seven faces' affinities 0.3 and 0.4 eV off on average, and up to 0.9 and 1.2; the surface energy is untested."}, "notes": ["The cut breaks 9.2 Ti–Bi (3.12 to 3.21 Å), 9.2 Ti–Pd (2.64 to 2.76 Å), 6.9 Pd–Bi (2.72 Å), 4.6 Ti–In (3.12 Å) and 2.3 Pd–In (2.69 Å) bonds per nm², for the two new faces together.", "The slab's two sides differ, so its energy and stress are their means, and any pair of numbers is in the order of the terminations.", "The slab is bare and stoichiometric. A learned potential (PET-OMat) chose its cut and starting positions, from which r²SCAN relaxed it, with its middle held. A reconstruction may have been missed.", "The remaining notes are on the crystal's structure and ground state.", "Without spin–orbit coupling, the gap in r²SCAN of a compound of Pb, Bi or Po can be far wider than the real one, as it is in PbTe and Bi₂Te₃."], "structure": {"cell": {"a": 6.236, "c": 12.52}, "sites": [["Ti", "8c", 0, 0, 0.2439], ["Pd", "8d", 0.2456, 0.25, 0.125], ["In", "4a", 0, 0, 0], ["Bi", "4b", 0, 0, 0.5]], "relaxed_in": "r²SCAN", "starting_structure": "a calculated one from the Open Quantum Materials Database", "slab": {"atoms": 36, "thickness_A": 16.7, "surface_cell": {"a": 6.24, "b": 7.66, "gamma": 114.0}}}, "values": {"mean_surface_energy_J_per_m2": 1.43, "ionisation_energy_eV": [4.26, 4.24], "electron_affinity_eV": [3.78, 3.76], "ionisation_energy_hse06_eV": [4.36, 4.34], "electron_affinity_hse06_eV": [3.7, 3.69], "mean_tensile_surface_stress_averaged_over_directions_N_per_m": 1.5, "outer_atoms_move_out_from_slab_middle_A": [{"Pd": -0.26}, {"Ti": -0.33, "Bi": 0.12}]}, "ground_state": {"method": "r²SCAN", "program": "dft", "energy_above_hull_meV_per_atom": 31, "magnetic_order": "none"}, "notes_on_the_results": {"notes": ["The values leave out spin–orbit coupling, which takes the crystal's gap from 0.48 to 0.46 eV, and can move both band edges.", "Another cut of this face gives 1.43 J/m²."]}, "run_times": {"this_property": ["The learned potential PET-OMat, first guess at the structure, which DFT may not use (12 atoms): 12 s on 4 vCPUs (AMD EPYC).", "The learned potential PET-OMat, screening and relaxations of candidate slabs, 3 runs (at most 128 atoms): from 53 s (1 face) to 4.1 min (13 faces) on 16 vCPUs, summing to 6.4 min.", "r²SCAN single point, 22 runs: from 25 s (48 atoms, 6 k-points, cell with vacuum) to 11 min (72 atoms, 40 k-points, cell with vacuum) on 16 vCPUs (Intel Xeon), summing to 59 min.", "r²SCAN single point, 2 runs (144 atoms, 20 k-points, cell with vacuum): 10 to 13 min each on 32 vCPUs (Intel Xeon).", "r²SCAN single point, 4 runs: from 54 s (24 atoms, 9 k-points, cell with vacuum) to 3.3 min (24 atoms, 105 k-points) on 4 vCPUs (Intel Xeon), summing to 6.8 min.", "r²SCAN relaxation in a fixed cell, 12 runs (cell with vacuum): from 23 s (24 atoms, 12 k-points, 6 steps) to 17 min (96 atoms, 12 k-points, 8 steps) on 16 vCPUs, summing to 49 min.", "r²SCAN relaxation in a fixed cell (144 atoms, 12 k-points, cell with vacuum, 6 steps): 19 min on 32 vCPUs (Intel Xeon).", "HSE06 single point with band energies (12 atoms, 75 k-points, bands at 2 k-points): 50 s on 16 vCPUs (Intel Xeon).", "r²SCAN single point with band energies (12 atoms, 75 k-points, bands at 1 k-point): 21 s on 4 vCPUs (Intel Xeon).", "r²SCAN single point with band energies (144 atoms, 20 k-points, bands at 14 k-points, cell with vacuum): 19 min on 32 vCPUs (Intel Xeon).", "r²SCAN single point with band energies, 3 runs (cell with vacuum): from 58 s (36 atoms, 81 k-points, bands at 16 k-points) to 4.7 min (72 atoms, 15 k-points, bands at 14 k-points) on 16 vCPUs, summing to 7.1 min.", "HSE06 single point, 4 runs (cell with vacuum): from 98 s (24 atoms, 9 k-points) to 8.1 min (48 atoms, 6 k-points) on 16 vCPUs (Intel Xeon), summing to 20 min.", "Together these used 71 vCPU-hours.", "These runs were for 5 cuts of its faces together."]}}